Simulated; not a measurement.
{"material": "amorphous Zn₆₀In₄₀ oxide", "family": "amorphous oxide semiconductors", "design": {"base": "In", "second": "Zn", "second_percent": 60, "third": null, "third_percent": 0, "fourth": null, "fourth_percent": 0}, "nominal_atomic_percent": {"In": 18.18, "O": 54.55, "Zn": 27.27}, "method": "One cell of this glass, which learned potentials quenched from the melt and DFT then relaxed. One cell's values scatter about the glass's. Springs kept the hot anions from pairing. So fast a quench leaves more disorder than a real glass has, and the composition may really crystallise or unmix. VASP then calculated the cells in r²SCAN+rVV10 at one k-point, without spin. A learned potential proposes how the ions follow a strain or a field, and directions in which it slides are pinned. That can leave one cell's modulus a fifth too high. The moduli are Voigt's averages, an upper bound. Neighbours are counted within 1.32 times the cation's usual distance to its three nearest anions, and their means are over the cations. The mean bond length averages each kind of bond's median. The formation energy is from the elements' crystals and molecules, with no correction. The electrons' responses are plain r²SCAN's. The spectrum is of independent electrons on a finer mesh, with the empty bands raised by HSE06's shift. Tauc's line is fitted where α is 30,000 to 200,000 per cm, and no gap is given where it ends well below the cells' lowest transitions. The index is at 633 nm, from ε∞ in a finite field, with that spectrum's dispersion.", "check_against_measurements": {"summary": "Against measurements on dense films and bulk glasses of oxides and oxynitrides, this method's mean error, and its root-mean-square error in a change, were: density 1% low and 5% (45 cases); Young's modulus 18% low and 21% (29 cases); index 1% high and 3% (34 cases); dielectric constant κ 3% low and 37% (76 cases); Tauc gap 13% low and 23% (31 cases, and 1 with no value). Over amorphous materials of all sorts, they were 1% high and 2% for 50 bond lengths, and 1% high and 13% for 53 coordination numbers. No formation energy or thermal conductivity was compared.", "properties": {"density": {"bar": "met", "least_change_taken_as_resolved": "12%"}, "Young's modulus": {"bar": "missed, with an error in a change of 21% (23% among films), against a bar of 11% and 64% for predicting no change", "least_change_taken_as_resolved": "26%"}, "refractive index": {"bar": "missed, with an error in a change of 4.1% among films, against a bar of 3.5% and 19% for predicting no change", "least_change_taken_as_resolved": "7%"}, "dielectric constant κ": {"bar": "missed, with an error in a change of 37% (45% among films), against a bar of 15% and 90% for predicting no change", "least_change_taken_as_resolved": "57%"}, "mean bond length": {"bar": "missed, with an error in a change of 2.7% among films, against a bar of 2% and 22% for predicting no change", "least_change_taken_as_resolved": "4%"}, "mean coordination number": {"bar": "missed, with an error in a change of 13% (15% among films), against a bar of 10% and 69% for predicting no change", "least_change_taken_as_resolved": "17%"}}}, "atoms_in_the_cell": {"In": 18, "O": 54, "Zn": 27}, "density_g_per_cm3": 6.273, "youngs_modulus_gpa": 107.508, "mean_coordination": 4.689, "mean_bond_length_angstrom": 2.072, "formation_energy_ev_per_atom": -1.669, "static_dielectric_constant": 13.578, "bulk_modulus_gpa": 119.77, "shear_modulus_gpa": 39.806, "hse06_gap_between_levels_at_gamma_ev": 2.259, "failures": [], "structure_from_the_learned_potential": {"cubic_cell_side_angstrom": 10.772, "positions_angstrom": {"In": [[0.467, 7.386, 8.502], [8.168, 6.457, 8.355], [1.409, 1.062, 6.172], [5.943, 8.038, 6.13], [4.869, 7.999, 9.384], [0.088, 4.118, 8.819], [4.564, 6.026, 1.27], [3.137, 6.194, 3.92], [2.106, 10.03, 8.883], [3.984, 1.159, 4.148], [10.454, 9.935, 0.437], [8.809, 4.418, 2.722], [7.016, 2.085, 5.443], [4.827, 8.701, 3.023], [4.946, 0.543, 7.563], [10.537, 7.859, 3.166], [9.987, 0.982, 8.551], [7.387, 9.16, 0.447]], "O": [[6.045, 1.743, 8.793], [8.419, 1.973, 7.005], [7.839, 3.904, 4.497], [10.682, 1.828, 4.734], [1.496, 5.616, 8.079], [5.447, 0.666, 5.556], [9.833, 0.703, 1.656], [5.3, 2.507, 3.121], [7.75, 9.436, 6.387], [2.926, 0.707, 7.641], [4.873, 6.742, 7.689], [2.269, 10.509, 4.722], [5.883, 7.845, 1.3], [2.161, 8.321, 7.437], [0.997, 9.208, 1.982], [8.785, 10.288, 9.604], [3.788, 1.832, 0.157], [7.805, 0.923, 3.866], [3.783, 9.621, 10.124], [7.944, 5.736, 1.264], [0.192, 10.401, 7.256], [9.868, 5.941, 9.528], [0.95, 8.599, 10.06], [2.749, 5.271, 5.717], [4.02, 10.514, 2.556], [3.414, 6.665, 10.35], [10.636, 3.594, 2.215], [2.626, 2.502, 5.068], [7.816, 3.021, 1.394], [0.44, 2.481, 7.533], [2.146, 1.72, 2.252], [4.078, 7.971, 4.997], [1.524, 3.866, 10.42], [0.478, 6.529, 1.52], [6.638, 8.389, 4.022], [5.538, 9.374, 7.826], [9.998, 4.831, 6.442], [7.084, 7.94, 9.468], [3.997, 3.999, 8.236], [0.832, 0.608, 10.032], [7.127, 4.662, 8.94], [9.137, 8.42, 1.242], [9.387, 2.747, 9.662], [2.954, 4.676, 2.35], [5.417, 5.846, 3.26], [9.761, 9.496, 4.305], [5.11, 4.228, 0.372], [8.985, 6.4, 3.683], [5.519, 3.628, 5.953], [9.661, 7.565, 7.249], [3.284, 7.477, 2.27], [1.204, 7.21, 4.653], [7.119, 6.277, 6.523], [6.41, 0.042, 1.067]], "Zn": [[7.175, 6.903, 2.761], [1.235, 4.768, 1.398], [9.569, 2.346, 0.795], [3.532, 3.573, 6.386], [4.54, 0.112, 0.609], [9.744, 9.219, 6.258], [4.735, 2.881, 9.643], [7.04, 4.385, 0.167], [3.994, 3.055, 1.732], [7.556, 9.597, 8.27], [1.983, 10.595, 2.718], [7.64, 2.795, 8.61], [7.735, 9.873, 4.465], [9.782, 0.581, 3.544], [9.858, 2.956, 6.07], [8.537, 5.657, 5.42], [2.281, 8.756, 5.498], [0.796, 5.718, 5.898], [1.841, 1.95, 0.249], [6.882, 1.515, 2.202], [2.895, 5.005, 9.469], [5.721, 4.927, 7.481], [1.962, 7.774, 0.833], [3.088, 6.589, 7.135], [5.815, 4.214, 4.096], [9.549, 6.598, 0.563], [1.146, 2.728, 3.513]]}}, "structure_relaxed_by_dft": {"cubic_cell_side_angstrom": 10.752, "positions_angstrom": {"In": [[0.47, 7.369, 8.483], [8.154, 6.448, 8.334], [1.405, 1.064, 6.156], [5.927, 8.026, 6.128], [4.855, 7.984, 9.386], [0.077, 4.117, 8.782], [4.554, 6.009, 1.267], [3.125, 6.18, 3.915], [2.091, 10.011, 8.864], [3.984, 1.156, 4.135], [10.43, 9.918, 0.44], [8.794, 4.413, 2.723], [7.008, 2.073, 5.436], [4.82, 8.683, 3.01], [4.931, 0.554, 7.546], [10.521, 7.844, 3.155], [9.963, 0.981, 8.531], [7.374, 9.144, 0.436]], "O": [[6.05, 1.71, 8.803], [8.407, 1.943, 7.0], [7.838, 3.887, 4.501], [10.671, 1.826, 4.722], [1.494, 5.602, 8.057], [5.438, 0.653, 5.544], [9.802, 0.703, 1.65], [5.295, 2.498, 3.106], [7.719, 9.407, 6.372], [2.913, 0.714, 7.632], [4.868, 6.73, 7.692], [2.27, 10.492, 4.717], [5.856, 7.834, 1.265], [2.166, 8.307, 7.432], [0.994, 9.195, 1.977], [8.769, 10.264, 9.593], [3.769, 1.827, 0.134], [7.79, 0.92, 3.856], [3.733, 9.575, 10.139], [7.929, 5.734, 1.267], [0.194, 10.373, 7.247], [9.849, 5.933, 9.508], [0.928, 8.585, 10.039], [2.736, 5.252, 5.702], [4.018, 10.494, 2.552], [3.402, 6.644, 10.328], [10.625, 3.594, 2.223], [2.627, 2.496, 5.048], [7.814, 3.025, 1.392], [0.443, 2.473, 7.513], [2.159, 1.725, 2.248], [4.075, 7.949, 4.994], [1.504, 3.861, 10.392], [0.484, 6.532, 1.519], [6.627, 8.366, 4.007], [5.506, 9.364, 7.831], [9.967, 4.817, 6.466], [7.074, 7.92, 9.445], [3.991, 3.983, 8.216], [0.82, 0.608, 10.012], [7.123, 4.653, 8.917], [9.111, 8.408, 1.264], [9.377, 2.75, 9.643], [2.944, 4.66, 2.351], [5.412, 5.838, 3.253], [9.743, 9.473, 4.289], [5.107, 4.22, 0.372], [8.99, 6.382, 3.686], [5.515, 3.603, 5.942], [9.645, 7.537, 7.224], [3.277, 7.461, 2.268], [1.197, 7.194, 4.646], [7.095, 6.266, 6.51], [6.396, 0.047, 1.048]], "Zn": [[7.178, 6.897, 2.753], [1.231, 4.772, 1.385], [9.572, 2.354, 0.794], [3.525, 3.561, 6.372], [4.517, 0.115, 0.607], [9.726, 9.193, 6.238], [4.747, 2.88, 9.626], [7.041, 4.381, 0.16], [3.968, 3.036, 1.725], [7.526, 9.602, 8.255], [1.977, 10.58, 2.715], [7.629, 2.781, 8.606], [7.723, 9.85, 4.448], [9.77, 0.585, 3.538], [9.831, 2.95, 6.045], [8.514, 5.651, 5.417], [2.283, 8.741, 5.494], [0.78, 5.719, 5.901], [1.826, 1.953, 0.243], [6.877, 1.515, 2.18], [2.89, 4.981, 9.45], [5.71, 4.918, 7.46], [1.982, 7.779, 0.813], [3.09, 6.57, 7.121], [5.802, 4.201, 4.085], [9.535, 6.591, 0.556], [1.168, 2.753, 3.514]]}}, "run_times": ["melt and quench on the learned potential PET-MAD-S 1.6, 6 runs (99 atoms): 2,056 to 3,878 s each on 16 vCPUs (AMD EPYC, Intel Xeon).", "r²SCAN+rVV10 relaxation in VASP, 6 runs (99 atoms): 710 to 2,704 s each on 16 vCPUs (AMD EPYC, Intel Xeon).", "r²SCAN response to a field in VASP, 4 runs (99 atoms): 1,694 to 2,965 s each on 16 vCPUs (AMD EPYC, Intel Xeon).", "r²SCAN+rVV10 force constants in VASP, 4 runs (99 atoms): 1,509 to 2,227 s each on 16 vCPUs (AMD EPYC, Intel Xeon).", "r²SCAN+rVV10 elastic constants in VASP, 6 runs (99 atoms): 1,899 to 3,127 s each on 16 vCPUs (AMD EPYC, Intel Xeon).", "HSE06 levels in VASP, 4 runs (99 atoms): 244 to 322 s each on 16 vCPUs (AMD EPYC, Intel Xeon).", "r²SCAN optical spectrum in VASP, 4 runs (99 atoms): 1,388 to 2,127 s each on 16 vCPUs (AMD EPYC, Intel Xeon).", "r²SCAN response to a field in VASP (again, by damped steps, as the Born charges had missed their sum rule) (99 atoms): 6,464 s on 16 vCPUs (AMD EPYC)."]}